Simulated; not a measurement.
{"formula": "Au2Zn2In", "space_group": "P4/mbm", "property": "orbital make-up of the electronic states", "method": {"name": "r²SCAN, with Löwdin's projections of the states", "program": "our DFT code", "known_error": "In our tests on 61 crystals, our DFT code and VASP agreed within 0.05 eV on a centre and 1 point on a share nine times in ten, but another choice of orbitals often changes a share by 10 to 60% of itself, and typically moves a centre by 0.1 eV, or by 0.3 for an early metal's d and 0.7 for a metal's p."}, "notes": ["Our DFT code projects the states on free atoms' orbitals, made orthogonal by Löwdin's method, and our own script averages over energy, so counts and shares are approximate.", "A shell's centre is the mean energy of the middle 80% of its filled states, over all its element's atoms, and its marks are the means around their 10% and 90% points. Its count includes its share of the bonds, so a formally empty shell has one too.", "In our tests against measurement (in arXiv:1505.05245 and arXiv:2007.11150), r²SCAN put the d states of Zn and Cd 1.6 to 3.2 eV too high.", "Energies are from the Fermi level, and states are counted down to −12 eV, or −17 for Zn 3d, In 5s and In 5p. A shell may have gaps between its marks, so its centre is a mean and needn't be a level. Weight in a distant band can pull a mark far out, and the centre too.", "Densities of states are of both spins, and are converged to about 5%, except beside narrow peaks and in dips. Those at the Fermi level are averaged over about 0.1 eV, so beside a steep edge they take in its tail.", "These states are calculated without spin–orbit coupling, which would split Au 5d and In 5p."], "caution": "Some of these results are doubtful; see the notes after them.", "structure": {"cell": {"a": 7.871, "c": 2.895}, "sites": [["Au", "4g", 0.1689, 0.6689, 0], ["Zn", "4h", 0.3733, 0.8733, 0.5], ["In", "2a", 0, 0, 0]], "relaxed_in": "r²SCAN", "starting_structure": "a calculated one from the Alexandria database"}, "values": {"filled_shells": {"Au 5d": {"electrons_per_atom": 9.7, "centre_eV": -5.12, "lower_mark_eV": -6.8, "upper_mark_eV": -3.8}, "Zn 3d": {"electrons_per_atom": 10.0, "centre_eV": -7.82, "lower_mark_eV": -8.2, "upper_mark_eV": -7.0}, "In 5s": {"electrons_per_atom": 1.4, "centre_eV": -5.31, "lower_mark_eV": -8.9, "upper_mark_eV": -1.2}, "In 5p": {"electrons_per_atom": 2.4, "centre_eV": -4.03, "lower_mark_eV": -8.1, "upper_mark_eV": -0.6}}, "states_at_the_fermi_level_per_eV_per_atom": 0.28, "mean_states_per_eV_per_atom_in_ranges_from_the_fermi_level": {"−1.5 to 0 eV": 0.3, "−0.3 to 0 eV": 0.28, "0 to 0.3 eV": 0.27, "0 to 1.5 eV": 0.31}, "shares_at_the_fermi_level_percent": {"In 5p": 28, "Au 5d": 10, "In 5s": 5, "Zn 3d": 1, "the rest": 56}, "states_at_the_fermi_level_per_eV_per_atom_of_its_element": {"Au 5d": 0.066, "Zn 3d": 0.005, "In 5s": 0.073, "In 5p": 0.39}}, "ground_state": {"method": "r²SCAN", "program": "our DFT code", "energy_above_hull_meV_per_atom": 84, "magnetic_order": "none"}, "notes_on_the_results": {"notes": ["Within 1.5 eV of the Fermi level the density of states, per eV and atom and averaged over about 0.1 eV, is highest (0.37) at −1.15 eV. Within 1.5 eV of the Fermi level it is lowest (0.26) at −0.75 eV.", "The rest of the states lies in shells that aren't named, such as most elements' outer s, or in no orbital, as between the atoms. At the Fermi level it is so large that the named shells are a poor description. Most metals' empty p shells aren't projected on, so their neighbours' counts and shares take in part of that weight."]}, "run_times": {"this_property": ["Our DFT code, r²SCAN single point with density of states (10 atoms, 300 k-points, 1,863-point k-mesh for the density of states): 25 s on 16 vCPUs (Intel Xeon)."]}}